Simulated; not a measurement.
{"formula": "HgGaAlSe4", "space_group": "I-4", "property": "band gap", "method": {"name": "HSE06, without phonons or spin–orbit coupling, but for the values that name the coupling", "program": "dft", "known_error": "In our tests on 150 semiconductors to which it gave 1 to 4 eV, HSE06 missed the measured gap by 0.3 eV on average, and was up to about 1 eV too narrow in ionic ones."}, "notes": ["The change that spin–orbit coupling makes to the gap is from HSE06 made self-consistent with it.", "In our tests on 16 gaps under 4 eV, HSE06 with the coupling was 0.2 eV narrower than measured on average, and it can be 1 eV narrower in an ionic crystal."], "structure": {"cell": {"a": 5.765, "c": 10.738}, "sites": [["Hg", "2a", 0, 0, 0], ["Ga", "2b", 0, 0, 0.5], ["Al", "2c", 0, 0.5, 0.25], ["Se", "8g", 0.2248, 0.2373, 0.6404]], "relaxed_in": "r²SCAN+rVV10", "starting_structure": "a calculated one, made by putting other elements into a structure from the Materials Project or the Crystallography Open Database and relaxing it with the learned potential PET-OMat"}, "values": {"band_gap_eV": 2.07, "gap_type": "direct", "valence_top_at": "Γ", "conduction_bottom_at": "Γ", "least_direct_gap_eV": 2.07, "band_gap_with_spin_orbit_eV": 1.93, "least_direct_gap_with_spin_orbit_eV": 1.93}, "ground_state": {"method": "r²SCAN+rVV10", "program": "dft", "energy_above_hull_meV_per_atom": 1, "band_gap_eV": 1.57, "band_gap_with_spin_orbit_eV": 1.45, "magnetic_order": "none"}, "run_times": {"this_property": ["HSE06 single point, 2 runs (7 atoms): 7 s (3×3×3 k-mesh) and 13 s (4×4×4 k-mesh) on 16 vCPUs.", "HSE06+SOC single point (7 atoms, 3×3×3 k-mesh): 60 s on 16 vCPUs (Intel Xeon).", "Together these used 21 vCPU-minutes."]}}